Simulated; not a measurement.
{"material": "an amorphous solid of 49.0% Na₂O, 1.0% La₂O₃, 50.0% B₂O₃ by moles", "nominal_atomic_percent": {"B": 24.88, "La": 0.5, "Na": 24.38, "O": 50.25}, "how_its_cells_were_made": "The learned potential PET-MAD-S 1.6 cooled 6 melts of about 100 atoms (starting temperature 1600 to 2500 K) at 44 to 70 K/ps, with its pressure corrected to DFT's, to 45% of their starting temperature, and then to 300 K in a few ps. VASP, in r²SCAN+rVV10 without spin, then relaxed each glass's atoms and volume at 0 K. Springs kept the hot anions from pairing. So fast a quench leaves more disorder than a real glass has, and the composition may really crystallise or unmix.", "caution": "Some of these results are doubtful; see the notes after them.", "cells": 6, "density": {"method": "The volume that VASP's r²SCAN+rVV10 gave after the learned potential's quench.", "known_error": "It was 4% from the measured density (root mean square) in 45 oxide glasses and dense films.", "g_per_cm3": 2.29}, "thermal_conductivity": {"method": "Calculated by the harmonic theory of Allen and Feldman, in r²SCAN+rVV10 without spin, by our plane-wave PAW DFT code. That relaxed each cell's atoms again at its volume, to 0.003 eV/Å, and found its force constants by perturbation theory, at 500 eV and Γ. They were interpolated to 4×4×4 wavevectors, with the long-ranged forces of the Born charges. A mode's diffusivity sums its couplings to the others by the heat flux, and we gave that sum's delta function a Gaussian's standard deviation of 0.99 to 1.1 meV, which is four spacings of the lower half of the modes. The modes have Bose–Einstein statistics, and the structure is frozen at every temperature. Anharmonicity, the long free paths of sound waves, any electrons' heat and a film's interfaces are left out.", "known_error": "It usually reads low, and it failed its check on films. For about 55 bulk oxide glasses at room temperature, it gave a median 0.8 of the measured value, and 0.65 to 1.1 for eight in ten. About a quarter of those were measured as diffusivities, which we multiplied by our own heat capacities. For 19 oxide and nitride films the median was 0.8 too, but that range was 0.5 to 1.6, and it predicted the changes between one laboratory's films no better than assuming none. In–Zn and In–Ga–Zn oxides read 0.45 to 0.75, and no oxide of Hf or Zr could be checked. Other temperatures are nearly unchecked, and the cold values can be much lower still, as Si₃N₄'s was at 100 K.", "numerical_tests": "In tests on three to fourteen oxide cells each, other k-points, a higher cutoff or HSE06 moved the value at 300 K by under 2%. Twice the atoms moved Al₂O₃'s by 2%, and SiO₂'s by −1 ± 8%. VASP's force constants, with our own sum, agreed within 3% in two cells.", "cautions": ["Some of these results are doubtful; see the notes after them."], "at_300_k_w_per_m_k": 0.596, "its_standard_error_over_the_cells": 0.01, "by_cell_at_300_k_w_per_m_k": {"1": 0.623, "2": 0.57, "3": 0.614, "4": 0.614, "5": 0.574, "6": 0.58}, "thermal_diffusivity_at_300_k_mm2_per_s": 0.273, "by_temperature_w_per_m_k": {"100 K": 0.409, "150 K": 0.499, "200 K": 0.546, "250 K": 0.575, "300 K": 0.596, "400 K": 0.626, "500 K": 0.647, "600 K": 0.662}, "notes_on_the_results": {"cautions": ["In cells 1 and 6, some interpolated modes away from Γ are imaginary, and are left out."]}}, "minimum_thermal_conductivity": {"method": "Cahill and Pohl's formula, for comparison, with the speeds of sound from Voigt's averages of VASP's r²SCAN+rVV10 elastic constants. For those a learned potential proposed how the ions follow a strain.", "known_error": "For about 75 oxides and nitrides, the value at 300 K was a median 1.0 times the measured one, and 0.7 to 1.6 for eight in ten. Such cells' Young's moduli average about a fifth under the measured ones, so the speeds are probably a tenth low.", "longitudinal_and_transverse_speeds_km_per_s": [4.73, 2.38], "at_300_k_w_per_m_k": 0.89, "at_high_temperature_w_per_m_k": 0.99}, "thermodynamics": {"method": "Our harmonic sums over the same r²SCAN+rVV10 modes of our DFT code, at constant volume.", "known_error": "They weren't checked against measurements. They leave out anharmonicity, expansion, the glass transition and the configurational entropy.", "heat_capacity_j_per_g_k": {"100 K": 0.463, "150 K": 0.641, "200 K": 0.77, "250 K": 0.871, "300 K": 0.954, "400 K": 1.08, "500 K": 1.17, "600 K": 1.24}, "vibrational_entropy_at_300_k_j_per_k_and_mole_of_atoms": 18.9, "zero_point_energy_mev_per_atom": 96.6}, "vibrations": {"method": "Our sums over the same harmonic r²SCAN+rVV10 modes and Allen–Feldman diffusivities of our DFT code, with the cells pooled. A participation ratio is 1 where all atoms share a mode's energy equally.", "known_error": "They weren't checked against measurements. In four cells of various glasses, VASP's wavenumbers agreed within about 5 cm⁻¹ (root mean square). So small a cell describes the lowest band poorly, and overstates a localised mode's participation ratio.", "columns": ["per cent of the modes", "their mean diffusivity in mm²/s", "per cent of the conductivity at 300 K", "their mean participation ratio at Γ", "per cent of the infrared intensity at Γ, by the Born charges of every cell"], "by_wavenumber_per_cm": {"0 to 100": [9.7, 0.572, 30.8, 0.37, 0.6], "100 to 200": [20.7, 0.364, 40.7, 0.37, 2.7], "200 to 300": [17.4, 0.232, 20.3, 0.29, 6.4], "300 to 400": [6.9, 0.126, 4.0, 0.18, 2.3], "400 to 500": [4.4, 0.048, 0.8, 0.16, 0.6], "500 to 600": [6.2, 0.046, 0.9, 0.16, 2.8], "600 to 700": [5.6, 0.036, 0.5, 0.16, 1.7], "700 to 800": [6.9, 0.037, 0.5, 0.11, 3.5], "800 to 900": [2.8, 0.041, 0.2, 0.16, 2.6], "900 to 1000": [2.5, 0.055, 0.2, 0.1, 3.0], "1000 to 1100": [2.6, 0.093, 0.2, 0.11, 13.8], "1100 to 1200": [3.6, 0.158, 0.4, 0.11, 12.8], "1200 to 1300": [1.7, 0.153, 0.1, 0.1, 5.1], "1300 to 1400": [2.0, 0.062, 0.0, 0.05, 8.7], "1400 to 1500": [3.7, 0.162, 0.2, 0.08, 20.4], "1500 to 1600": [2.0, 0.203, 0.1, 0.07, 8.7], "1600 to 1700": [0.4, 0.007, 0.0, 0.04, 0.1], "1700 to 1800": [0.1, 0.001, 0.0, 0.03, 0.0], "1900 to 2000": [0.6, 0.042, 0.0, 0.04, 2.9], "2000 to 2100": [0.3, 0.057, 0.0, 0.03, 1.4]}}, "dielectric_response": {"method": "Perturbation theory in r²SCAN+rVV10 by our DFT code, on a shifted 2×2×2 mesh, with the ions' part from the harmonic modes at Γ. One soft mode can dominate that part in a cell, so these are medians over every cell.", "known_error": "These weren't themselves checked against measurements. In 356 oxide cells both constants were a median 2% above those of a method in VASP, whose static constant erred by about 25% against measured oxides. That one was 1.6 to 1.8 times too high for five of nine films with much La or Zr, and only 0.4 to 0.6 of the four highest measured constants, those of Nb₂O₅, SrTa₂O₆, LaLuO₃ and a bismuth borate.", "electronic_dielectric_constant": 2.23, "static_dielectric_constant": 6.34, "mean_born_charges_e": {"B": 1.84, "La": 3.66, "Na": 1.05, "O": -1.46}}, "notes_on_the_results": {"caution": ["In these cells, as last relaxed in r²SCAN+rVV10 by our DFT code, boron has only two neighbours within 2 Å at 16 of 150 sites. The learned potential's fast quench often leaves such atoms, which a real glass needn't have. In r²SCAN+rVV10, cells with them typically have a harmonic mode at 1,800 to 2,100 cm⁻¹, which cells without them lack."]}, "run_times": ["r²SCAN+rVV10 relaxation, perturbation theory with a field and Allen–Feldman sums in our DFT code, 6 runs (100 to 101 atoms): 296 to 501 s each on 16 vCPUs (AMD EPYC)."]}